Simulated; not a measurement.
{"formula": "Cs2V2O6·H2O", "space_group": "Pbcm", "property": "band gap under pressure", "method": {"name": "r²SCAN, from cells of slightly less and more volume with the shape and atoms relaxed, at 0 K", "program": "dft", "known_error": "In our tests of r²SCAN on nine mostly stiff crystals without moments, the gap's dE/d ln V was on average 1.0 eV from the measured one and its dE/dP 7 meV per GPa, though a soft crystal's error per GPa can be many times that."}, "notes": ["The remaining notes are on the crystal's structure and ground state.", "In a chromate or an alkali metal's vanadate, the gap in r²SCAN can be too wide, as four were by 15 to 23% in our tests."], "caution": "Some of these results are doubtful; see the notes after them.", "structure": {"cell": {"a": 5.704, "b": 18.225, "c": 9.018}, "sites": [["Cs", "4d", 0.0811, 0.2009, 0.25], ["Cs", "4d", 0.0869, 0.4672, 0.25], ["V", "8e", 0.3941, 0.6619, 0.5627], ["O", "4c", 0.7087, 0.25, 0], ["O", "4d", 0.2916, 0.8493, 0.25], ["O", "4d", 0.3806, 0.0518, 0.25], ["O", "8e", 0.2815, 0.5976, 0.0443], ["O", "8e", 0.3202, 0.1589, 0.5562], ["H", "8e", 0.4781, 0.0656, 0.1654]], "relaxed_in": "r²SCAN", "starting_structure": "a measured one from the Crystallography Open Database"}, "values": {"gap_slope_with_pressure_meV_per_GPa": -18.5, "gap_slope_with_log_volume_eV": 0.42, "least_direct_gap_slope_with_log_volume_eV": 0.44, "hydrostatic_bulk_modulus_GPa": 22.6}, "ground_state": {"method": "r²SCAN", "program": "dft", "energy_above_hull_meV_per_atom": 1, "band_gap_eV": 3.46, "magnetic_order": "none"}, "notes_on_the_results": {"notes": ["With 2% less and more volume (steps of 0.02 in ln V), and the shape and atoms relaxed, the pressure changes by +0.48 and −0.42 GPa, which is a bulk modulus of 22.6 GPa. Each 1% of volume changes a by 0.43%, b by 0.40% and c by 0.17%.", "The r²SCAN gap changes by −9 meV when squeezed and by +8 meV when stretched, so dE/d ln V is 0.42 eV and dE/dP is −18.5 meV per GPa.", "The gap stays direct, so the least direct gap has nearly the same slope.", "A slope of under 1 eV in the volume is within the method's error, so even its sign is unsure."]}, "run_times": {"this_property": ["r²SCAN relaxation in a fixed cell, 8 runs (52 atoms, 40 k-points): from 20 s (2 steps) to 2.8 min (6 steps) on 16 vCPUs, summing to 11 min.", "r²SCAN single point with band energies, 3 runs (52 atoms, 12 k-points, bands at 32 k-points): 15 to 71 s each on 16 vCPUs, summing to 2.1 min.", "Together these used 3.4 vCPU-hours."]}}